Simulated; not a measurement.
{"formula": "MnCoPdGa", "space_group": "F-43m", "property": "magnetic ground state among collinear orders", "method": {"name": "r²SCAN", "program": "dft", "known_error": "On metals of V to Ni other than oxides and halides in our tests, it told rightly whether a magnet has a net moment or is an antiferromagnet in 82 of 96, made strong magnets' net moments 14% too large on average, and gave moments to 13 of 22 that have no magnetic order. Its competing phases and elements may have used any of our builds. Put on one zero, their energies agreed within 0.13 meV per atom in nine of ten, but about one magnetic run in fifty ended in another state."}, "notes": ["The moments are spins alone, and a site's is that within a sphere whose radius is about 0.4 of its atom's shortest bond.", "The polarisation is averaged over about 0.1 eV.", "Moments that are too large can reverse the polarisation's sign, as they do in iron.", "r²SCAN puts the magnetic metals Cr, Fe and Co too low in energy beside many of their compounds, so one that has been made can seem unstable, most of all where that element is among its competing phases.", "In our tests r²SCAN made most magnetic metals' net moments too large, a few by over half. A weak moment can be several times too large, and even a large one may not be real."], "caution": "Some of these results are doubtful; see the notes after them.", "values": {"magnetic_order": "ferromagnetic", "kind_of_order_is_decided_in_this_method": true, "net_moment_μB_per_formula_unit": 5.17, "magnetisation_T": 1.14, "site_moments_μB": {"Mn": 3.68, "Co": 1.48, "Pd": 0.23, "Ga": -0.08}, "spin_polarisation_at_fermi_level_percent": 36, "list_of_orders": [{"order": "parallel spins", "energy_meV_per_magnetic_atom": 0}, {"order": "spins opposed in 1/4 of the Co–Mn pairs at 2.58 Å, none of the Mn–Mn pairs at 4.22 Å and half of the Co–Co pairs at 4.22 Å", "energy_meV_per_magnetic_atom": 58}, {"order": "spins opposed in 1/4 of the Co–Mn pairs at 2.58 Å, half of the Mn–Mn pairs at 4.22 Å and none of the Co–Co pairs at 4.22 Å", "energy_meV_per_magnetic_atom": 99}, {"order": "Co opposed to Mn (spins opposed in all of the Co–Mn pairs at 2.58 Å, none of the Mn–Mn pairs at 4.22 Å and none of the Co–Co pairs at 4.22 Å)", "energy_meV_per_magnetic_atom": 297}]}, "structure": {"cell": {"a": 5.965}, "sites": [["Mn", "4a", 0, 0, 0], ["Co", "4c", 0.25, 0.25, 0.25], ["Pd", "4d", 0.75, 0.75, 0.75], ["Ga", "4b", 0.5, 0.5, 0.5]], "relaxed_in": "r²SCAN", "starting_structure": "a calculated one from the Open Quantum Materials Database"}, "ground_state": {"method": "r²SCAN", "program": "dft", "energy_above_hull_meV_per_atom": 16}, "notes_on_the_results": {"notes": ["By their coarse meshes of k-points, the list's energies can be several meV off.", "This is the lowest state found from nine collinear starts. The list's distances and energies, per Mn or Co atom, are from rougher runs with fewer k-points, on the structure relaxed from parallel spins. With the two compared states relaxed and with the full k-points, the best other state of short period (spins opposed in half of the Co–Mn pairs at 2.58 Å, 2/3 of Mn–Mn at 4.22 Å and 2/3 of Co–Co at 4.22 Å) lies 144 meV per Mn or Co atom higher. An order that turns over less often, as with two layers up and two down, or unevenly, as with one spin in four, lies closer to parallel spins, at +56 meV per Mn or Co atom with the full k-points, but isn't counted as the best other state. At least one more order whose period is longer than the shortest in its direction lies closer too, and isn't counted either. The list leaves out further states, from +124 up."]}}